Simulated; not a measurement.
{"formula": "Ni2Pt", "space_group": "C2/m", "property": "surface energy and work function", "of": {"face": "(1 0 0)", "termination": "NiPt, with 2 Ni at 1.27 Å beneath it as cut"}, "method": {"name": "r²SCAN on a slab", "program": "dft", "known_error": "In our r²SCAN tests on four faces of Fe and Ni, work functions were 0.25 to 1.0 eV too low, and Fe's mean surface energy matched measurement; other magnets' are untested."}, "notes": ["The slab was started in the crystal's magnetic order, and no other was tried at the face.", "The surface stress is rough: in our test on one face of a metal, it went from 0.8 to 1.9 N/m with the mesh and the thickness.", "The moments are sizes, for each element's outermost atoms, however deep those lie. Each is within a sphere whose radius is about 0.4 of its atom's shortest bond, so a change in that bond at the face changes the value by that alone.", "The cut breaks 31.4 Ni–Pt (2.58 to 2.63 Å), 20.9 Ni–Ni (2.57 to 2.59 Å) and 10.5 Pt–Pt (2.72 Å) bonds per nm², for the two new faces together.", "The slab is bare and stoichiometric. A learned potential (PET-OMat) chose its cut and starting positions, from which r²SCAN relaxed it. A reconstruction may have been missed, and no other thickness was tried.", "The values leave out spin–orbit coupling.", "The remaining notes are on the crystal's structure and ground state.", "r²SCAN can give a metal moments that are too large, or that the real one lacks, and can choose the wrong order."], "values": {"surface_energy_J_per_m2": 2.17, "work_function_eV": 4.59, "tensile_surface_stress_averaged_over_directions_N_per_m": 2.7, "outer_atoms_move_out_from_slab_middle_A": {"Pt": -0.02, "Ni": -0.07}, "moment_within_spheres_of_topmost_atoms_μB": {"Ni": 1.09, "Pt": 0.37}, "their_moment_within_spheres_in_the_crystal_μB": {"Ni": 0.93, "Pt": 0.38}}, "structure": {"cell": {"a": 8.098, "b": 3.696, "c": 5.171, "beta": 107.14}, "sites": [["Ni", "2a", 0, 0, 0], ["Ni", "2c", 0, 0, 0.5], ["Ni", "4i", 0.3316, 0, 0.1641], ["Pt", "4i", 0.34, 0, 0.6791]], "relaxed_in": "r²SCAN", "starting_structure": "a calculated one from the Alexandria database", "slab": {"atoms": 18, "thickness_A": 11.6, "surface_cell": {"a": 3.7, "b": 5.17, "gamma": 90.0}}}, "ground_state": {"method": "r²SCAN", "program": "dft", "energy_above_hull_meV_per_atom": 9, "magnetic_order": "ferromagnetic"}, "notes_on_the_results": {"notes": ["Another cut of this face gives 2.26 J/m²."]}, "run_times": {"this_property": ["The learned potential PET-OMat, first guess at the structure, which DFT may not use (6 atoms): 11 s on 4 vCPUs (AMD EPYC).", "The learned potential PET-OMat, screening and relaxations of candidate slabs, 3 runs (at most 96 atoms): from 22 s (1 face) to 2.6 min (15 faces) on 16 vCPUs, summing to 3.5 min.", "r²SCAN relaxation in a fixed cell, 6 runs (spin-polarised, cell with vacuum): from 30 s (18 atoms, 70 k-points, 4 steps) to 6.8 min (36 atoms, 35 k-points, 4 steps) on 16 vCPUs, summing to 23 min.", "r²SCAN single point, 11 runs (spin-polarised): from 27 s (6 atoms, 3,150 k-points) to 5.6 min (36 atoms, 104 k-points, cell with vacuum) on 16 vCPUs, summing to 23 min.", "Together these used 13 vCPU-hours.", "These runs were for 6 cuts of its faces together."]}}